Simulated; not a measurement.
{"series": "Ions by the loss of Cl from GeMeₙCl2, in the gas", "what_changes": "the number of Me ligands, n", "about": "These values are gathered from the members' own records, and the series may have further members that aren't given here. A pair of members is compared in the methods that have both. The methods disagree on it if two put it in opposite orders, each by more than any stated margin, and it's otherwise too close to tell if one is within that margin. Signs are counted likewise. A percentage is null where the mean size is within the margin. Agreement between methods doesn't show that they're right.", "quantities": [{"quantity": "the threshold at 0 K of dissociative attachment, with the electron on what is lost, in eV", "methods_and_checks": ["A threshold is the least energy that an electron has to bring for the parts at rest, with no barrier or resonance calculated, and a negative one means that the step gives out energy. Single points in PySCF, in a triple-zeta basis with diffuse functions (quadruple zeta for CCSD(T)), on ωB97X-D3(BJ) structures, with a shared spin–orbit shift and, unless the value is vertical, zero-point energy. A member may never have been made. Each ion has the lowest form that any start reached. Other isomers weren't searched for, and may lie lower. Thresholds of attachment aren't checked against measurements."], "members": [{"member": "e⁻ + GeCl2 → GeCl + Cl⁻", "ωB97M-V": 0.48, "PBE0-D3(BJ)": 0.55, "r²SCAN-D4": 0.55, "B2GP-PLYP-D3(BJ)": 0.53, "CCSD(T)": 0.5}, {"member": "e⁻ + GeMeCl2 → GeMeCl + Cl⁻", "ωB97M-V": -1.02, "PBE0-D3(BJ)": -0.8, "r²SCAN-D4": -0.74, "B2GP-PLYP-D3(BJ)": -0.9, "CCSD(T)": -0.97}, {"member": "e⁻ + GeMe2Cl2 → GeMe2Cl + Cl⁻", "ωB97M-V": 0.69, "PBE0-D3(BJ)": 0.71, "r²SCAN-D4": 0.65, "B2GP-PLYP-D3(BJ)": 0.75, "CCSD(T)": 0.78}], "agreement": {"margin": 0.05, "all methods": {"on_each_member's_sign": {"agree": 3, "disagree": 0}, "on_each_pair's_order": {"agree": 3, "disagree": 0}}, "PBE0-D3(BJ) against ωB97M-V": {"on_each_member's_sign": {"agree": 3, "disagree": 0}, "on_each_pair's_order": {"agree": 3, "disagree": 0}, "mean_difference": 0.103, "mean_absolute_difference_as_percent_of_the_mean_size": 14.2, "mean_absolute_difference_in_changes_between_members_as_percent_of_their_mean_size": 11.7}, "r²SCAN-D4 against ωB97M-V": {"on_each_member's_sign": {"agree": 3, "disagree": 0}, "on_each_pair's_order": {"agree": 3, "disagree": 0}, "mean_difference": 0.103, "mean_absolute_difference_as_percent_of_the_mean_size": 17.8, "mean_absolute_difference_in_changes_between_members_as_percent_of_their_mean_size": 18.7}, "B2GP-PLYP-D3(BJ) against ωB97M-V": {"on_each_member's_sign": {"agree": 3, "disagree": 0}, "on_each_pair's_order": {"agree": 3, "disagree": 0}, "mean_difference": 0.0767, "mean_absolute_difference_as_percent_of_the_mean_size": 10.5, "mean_absolute_difference_in_changes_between_members_as_percent_of_their_mean_size": 4.1}, "CCSD(T) against ωB97M-V": {"on_each_member's_sign": {"agree": 3, "disagree": 0}, "on_each_pair's_order": {"agree": 3, "disagree": 0}, "mean_difference": 0.0533, "mean_absolute_difference_as_percent_of_the_mean_size": 7.3, "mean_absolute_difference_in_changes_between_members_as_percent_of_their_mean_size": 4.1}}}, {"quantity": "the threshold at 0 K of dissociative ionisation, in eV", "methods_and_checks": ["A threshold is the least energy that an electron has to bring for the parts at rest, with no barrier or resonance calculated, and a negative one means that the step gives out energy. Single points in PySCF, in a triple-zeta basis with diffuse functions (quadruple zeta for CCSD(T)), on ωB97X-D3(BJ) structures, with a shared spin–orbit shift and, unless the value is vertical, zero-point energy. A member may never have been made. Each ion has the lowest form that any start reached. Other isomers weren't searched for, and may lie lower. The check that follows covers only the members that are marked as within it. On 16 measured thresholds of dissociative ionisation (of halomethanes, three hydrides and three carbonyls), ωB97M-V is off by a mean of 0.25 eV (2.1%), which passes the limit of 3% that was set beforehand, as do its trends."], "members": [{"member": "e⁻ + GeCl2 → GeCl⁺ + Cl + 2 e⁻", "ωB97M-V": 11.38, "PBE0-D3(BJ)": 11.49, "r²SCAN-D4": 11.6, "B2GP-PLYP-D3(BJ)": 11.38, "CCSD(T)": 11.4}, {"member": "e⁻ + GeMeCl2 → GeMeCl⁺ + Cl + 2 e⁻", "ωB97M-V": 11.35, "PBE0-D3(BJ)": 11.4, "r²SCAN-D4": 11.46, "B2GP-PLYP-D3(BJ)": 11.35, "CCSD(T)": 11.42}, {"member": "e⁻ + GeMe2Cl2 → GeMe2Cl⁺ + Cl + 2 e⁻", "ωB97M-V": 11.17, "PBE0-D3(BJ)": 11.15, "r²SCAN-D4": 11.22, "B2GP-PLYP-D3(BJ)": 11.15, "CCSD(T)": 11.24}], "agreement": {"margin": 0.05, "all methods": {"on_each_member's_sign": {"agree": 3, "disagree": 0}, "on_each_pair's_order": {"agree": 2, "disagree": 0, "too_close_to_tell": 1}}, "PBE0-D3(BJ) against ωB97M-V": {"on_each_member's_sign": {"agree": 3, "disagree": 0}, "on_each_pair's_order": {"agree": 2, "disagree": 0, "too_close_to_tell": 1}, "mean_difference": 0.0467, "mean_absolute_difference_as_percent_of_the_mean_size": 0.5, "mean_absolute_difference_in_changes_between_members_as_percent_of_their_mean_size": 61.9}, "r²SCAN-D4 against ωB97M-V": {"on_each_member's_sign": {"agree": 3, "disagree": 0}, "on_each_pair's_order": {"agree": 2, "disagree": 0, "too_close_to_tell": 1}, "mean_difference": 0.127, "mean_absolute_difference_as_percent_of_the_mean_size": 1.1, "mean_absolute_difference_in_changes_between_members_as_percent_of_their_mean_size": 81.0}, "B2GP-PLYP-D3(BJ) against ωB97M-V": {"on_each_member's_sign": {"agree": 3, "disagree": 0}, "on_each_pair's_order": {"agree": 2, "disagree": 0, "too_close_to_tell": 1}, "mean_difference": -0.00667, "mean_absolute_difference_as_percent_of_the_mean_size": 0.1, "mean_absolute_difference_in_changes_between_members_as_percent_of_their_mean_size": 9.5}, "CCSD(T) against ωB97M-V": {"on_each_member's_sign": {"agree": 3, "disagree": 0}, "on_each_pair's_order": {"agree": 2, "disagree": 0, "too_close_to_tell": 1}, "mean_difference": 0.0533, "mean_absolute_difference_as_percent_of_the_mean_size": 0.5, "mean_absolute_difference_in_changes_between_members_as_percent_of_their_mean_size": 23.8}}}, {"quantity": "the threshold at 0 K of dissociative attachment, with the electron on what remains, in eV", "methods_and_checks": ["A threshold is the least energy that an electron has to bring for the parts at rest, with no barrier or resonance calculated, and a negative one means that the step gives out energy. Single points in PySCF, in a triple-zeta basis with diffuse functions (quadruple zeta for CCSD(T)), on ωB97X-D3(BJ) structures, with a shared spin–orbit shift and, unless the value is vertical, zero-point energy. A member may never have been made. Each ion has the lowest form that any start reached. Other isomers weren't searched for, and may lie lower. Thresholds of attachment aren't checked against measurements."], "members": [{"member": "e⁻ + GeCl2 → GeCl⁻ + Cl", "ωB97M-V": 2.85, "PBE0-D3(BJ)": 2.74, "r²SCAN-D4": 2.72, "B2GP-PLYP-D3(BJ)": 2.8, "CCSD(T)": 2.73}, {"member": "e⁻ + GeMeCl2 → GeMeCl⁻ + Cl", "ωB97M-V": 1.6, "PBE0-D3(BJ)": 1.68, "r²SCAN-D4": 1.71, "B2GP-PLYP-D3(BJ)": 1.63, "CCSD(T)": 1.55}, {"member": "e⁻ + GeMe2Cl2 → GeMe2Cl⁻ + Cl", "ωB97M-V": 2.23, "PBE0-D3(BJ)": 2.32, "r²SCAN-D4": 2.3, "B2GP-PLYP-D3(BJ)": 2.28, "CCSD(T)": 2.24}], "agreement": {"margin": 0.05, "all methods": {"on_each_member's_sign": {"agree": 3, "disagree": 0}, "on_each_pair's_order": {"agree": 3, "disagree": 0}}, "PBE0-D3(BJ) against ωB97M-V": {"on_each_member's_sign": {"agree": 3, "disagree": 0}, "on_each_pair's_order": {"agree": 3, "disagree": 0}, "mean_difference": 0.02, "mean_absolute_difference_as_percent_of_the_mean_size": 4.2, "mean_absolute_difference_in_changes_between_members_as_percent_of_their_mean_size": 16.0}, "r²SCAN-D4 against ωB97M-V": {"on_each_member's_sign": {"agree": 3, "disagree": 0}, "on_each_pair's_order": {"agree": 3, "disagree": 0}, "mean_difference": 0.0167, "mean_absolute_difference_as_percent_of_the_mean_size": 4.6, "mean_absolute_difference_in_changes_between_members_as_percent_of_their_mean_size": 19.2}, "B2GP-PLYP-D3(BJ) against ωB97M-V": {"on_each_member's_sign": {"agree": 3, "disagree": 0}, "on_each_pair's_order": {"agree": 3, "disagree": 0}, "mean_difference": 0.01, "mean_absolute_difference_as_percent_of_the_mean_size": 1.9, "mean_absolute_difference_in_changes_between_members_as_percent_of_their_mean_size": 8.0}, "CCSD(T) against ωB97M-V": {"on_each_member's_sign": {"agree": 3, "disagree": 0}, "on_each_pair's_order": {"agree": 3, "disagree": 0}, "mean_difference": -0.0533, "mean_absolute_difference_as_percent_of_the_mean_size": 2.7, "mean_absolute_difference_in_changes_between_members_as_percent_of_their_mean_size": 10.4}}}]}